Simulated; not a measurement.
{"formula": "BaAgSb2", "space_group": "P4/nmm", "property": "Bader charges", "method": {"name": "r²SCAN+rVV10, with Bader's analysis of the density", "program": "our DFT code", "known_error": "In our tests on over 100 crystals, our DFT code's and VASP's mean charges of an element differed by 0.01 e in the median, and by about 0.3 e at most, in perchlorates, where our DFT code's match a calculation with all the electrons."}, "notes": ["Sites are numbered by element in the order of the structure's list, and are given only where an element's atoms differ by 0.05 e or more.", "A Bader charge is not an oxidation state: in a salt it's usually smaller, and in an alloy it also counts how the atoms share the space.", "Our own script averages the atoms' charges, and gives any maximum of the density on a bond between two like atoms of a non-metal or metalloid to those atoms.", "Electrons between the atoms, as in an electride, count as an atom's unless the density has a maximum there.", "The values leave out spin–orbit coupling."], "values": {"mean_charges_e": {"Ba": 1.28, "Ag": -0.13, "Sb": -0.57}, "charges_of_unlike_sites_e": {"Sb1": -0.5, "Sb2": -0.65}, "mean_basin_volumes_Å3": {"Ba": 28.3, "Ag": 21.3, "Sb": 36.2}}, "structure": {"origin_choice": 2, "cell": {"a": 4.455, "c": 12.29}, "sites": [["Ba", "2c", 0.25, 0.25, 0.2618], ["Ag", "2a", 0.75, 0.25, 0], ["Sb", "2b", 0.75, 0.25, 0.5], ["Sb", "2c", 0.25, 0.25, 0.8616]], "relaxed_in": "r²SCAN+rVV10", "starting_structure": "a calculated one from the Alexandria database"}, "ground_state": {"method": "r²SCAN+rVV10", "program": "our DFT code", "energy_above_hull_meV_per_atom": 87, "magnetic_order": "none"}, "run_times": {"this_property": ["Our DFT code, r²SCAN+rVV10 single point with Bader charges (8 atoms, 384 k-points): 51 s on 4 vCPUs (Intel Xeon)."]}}